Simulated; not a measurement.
{"formula": "Rb4Sc3USe8", "space_group": "R-3m", "property": "electric field gradients and quadrupole couplings", "method": {"name": "r²SCAN+rVV10", "program": "dft", "known_error": "In our tests on 74 crystals, none a known magnet or with a U, 83 quadrupole couplings lay typically 10% from the measured ones, but small ones can be far off, and in four salts with nearly degenerate d orbitals Fe's Mössbauer splittings were mostly 1.6 to 3 times too large."}, "notes": ["The gradients are for atoms at rest. Vzz is the tensor's principal value of largest size. A coupling is the size of eQVzz/h, for the isotope's tabulated quadrupole moment Q (Stone, IAEA, INDC(NDS)-0833, 2021). A site's number counts its element's sites in the structure's order.", "Spin–orbit coupling is left out, which can move the gradients at and beside U. In our tests it moved some heavy elements' by next to nothing, and Bi's in Bi₂Se₃ by over half.", "The gradients are those of the magnetic state, whose order, uneven filling of the orbitals or slight distortion can give a site a gradient or an asymmetry that the structure's symmetry forbids. Where it makes a site's atoms differ, the largest is given. An NQR line leaves out the hyperfine field of that order, which would split it.", "The remaining notes are on the crystal's structure and ground state.", "A partly filled 5f shell has several states in r²SCAN, and a calculation can end in one that is up to 0.1 eV per atom above the lowest, with another gap and another ranking of the magnetic orders.", "The ground state's moments on uranium are the spins alone, without the orbital moments that spin–orbit coupling brings. The real moments on uranium, and their order, may be quite different, or they may vanish.", "r²SCAN puts the filled 5f levels of uranium too high and the empty ones too low, which can close a gap, and then makes its magnetic order unreliable.", "r²SCAN+rVV10 can give a metal moments that are too large, or that the real one lacks, and can choose the wrong order."], "caution": "Some of these results are doubtful; see the notes after them.", "values": {"sites": {"Rb1": {"Vzz_1e21_V_per_m2": -7.61, "asymmetry": 0.0, "isotope": "87Rb", "quadrupole_coupling_size_MHz": 24.6, "highest_NQR_line_MHz": 12.3}, "Rb2": {"Vzz_1e21_V_per_m2": -6.34, "asymmetry": 0.09, "isotope": "87Rb", "quadrupole_coupling_size_MHz": 20.5, "highest_NQR_line_MHz": 10.3}, "Sc": {"Vzz_1e21_V_per_m2": 0.7, "asymmetry": 0.9, "Vzz_axis": "at 75° to its shortest bond (to Se)", "isotope": "45Sc", "quadrupole_coupling_size_MHz": 3.72, "highest_NQR_line_MHz": 0.727}, "U": {"Vzz_1e21_V_per_m2": null}, "Se1": {"Vzz_1e21_V_per_m2": -1.87, "asymmetry": 0.0}, "Se2": {"Vzz_1e21_V_per_m2": -5.25, "asymmetry": 0.32}}}, "structure": {"cell": {"a": 8.152, "c": 23.631}, "sites": [["Rb", "3a", 0, 0, 0], ["Rb", "9e", 0.5, 0, 0], ["Sc", "9d", 0.5, 0, 0.5], ["U", "3b", 0, 0, 0.5], ["Se", "6c", 0, 0, 0.2289], ["Se", "18h", 0.1591, 0.8409, 0.1024]], "relaxed_in": "r²SCAN+rVV10", "starting_structure": "a calculated one from the Alexandria database"}, "ground_state": {"method": "r²SCAN+rVV10", "program": "dft", "energy_above_hull_meV_per_atom": 17, "magnetic_order": "ferromagnetic", "kind_of_order_is_decided_in_this_method": false}, "notes_on_the_results": {"notes": ["In 10²¹ V/m², Vzz comes out as +6.51 (asymmetry 0.00) at U. That isn't given as a value, since the f shell may be partly filled, and this calculation can't be relied on for which of its orbitals are filled.", "At Rb1, Rb2, Se1 and Se2, a coarser mesh of k-points may change the gradient by up to a quarter, or by 0.04 × 10²¹ V/m² where it is small.", "Where the asymmetry is near 1, Vzz's sign and axis say little.", "The remaining notes are on the crystal's structure and ground state.", "The magnetic order is undecided, since the lowest states are too close to rank with confidence.", "The ground state's bands, in r²SCAN+rVV10, touch or overlap only slightly, and that functional can close a real gap.", "Spin–orbit coupling takes the ground state's density of states at the Fermi level from 0.07 to 0.21 per eV per atom."]}, "run_times": {"this_property": ["r²SCAN+rVV10 single point with electric field gradients, 2 runs (16 atoms, spin-polarised): 99 s (6×6×6 k-mesh) and 2.1 min (448 k-points) on 16 vCPUs (Intel Xeon)."]}}